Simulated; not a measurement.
{"material": "amorphous C₇₂Si₂₁H₇ at 1.979 g/cm³", "family": "covalent amorphous films", "design": {"base": "C", "second": "H", "second_percent": 7, "third": "Si", "third_percent": 21, "fourth": null, "fourth_percent": 0, "packing": 70}, "nominal_atomic_percent": {"C": 72.0, "H": 7.0, "Si": 21.0}, "method": "One cell of this glass, which learned potentials quenched from the melt and DFT then relaxed. One cell's values scatter about the glass's. Springs hindered gas molecules from forming while it was hot, and where there is Si they also hinder any O from bonding to C or H. The density is an input. So fast a quench leaves far more dangling bonds than a real film has, and the composition may really crystallise or unmix. VASP then calculated the cells in r²SCAN+rVV10 at one k-point, without spin. A cell counts as relaxed if no force is over 0.15 eV/Å. A learned potential proposes how the ions follow a strain or a field, and directions in which it slides are pinned. That can leave one cell's modulus a fifth too high. The moduli are Voigt's averages, an upper bound. Neighbours are counted within 0.4 Å of the sum of their covalent radii but not across four-membered rings, and their means are over the atoms other than hydrogen. The mean bond length averages each kind of bond's median, and leaves out bonds to hydrogen. The formation energy is from the elements' crystals and molecules, whose runs had their own cutoff and k-meshes, with no correction. The electrons' responses are plain r²SCAN's. The spectrum is of independent electrons on a finer mesh, with the empty bands raised by HSE06's shift. The index is at 633 nm, from ε∞ in a finite field, with that spectrum's dispersion. A defect's absorption can pull a cell's index below √ε∞.", "check_against_measurements": {"summary": "Against measurements on deposited films, at their measured densities, this method's mean error, and its root-mean-square error in a change, were: Young's modulus 15% high and 31% (9 cases, and 4 with no value); index 31% high and 76% (10 cases, and 7 with no value); dielectric constant κ 4% low and 23% (13 cases, and 1 with no value). Over amorphous materials of all sorts, they were 1% high and 2% for 50 bond lengths, and 1% high and 13% for 53 coordination numbers. The index did no better than predicting no change. No formation energy or thermal conductivity was compared.", "properties": {"Young's modulus": {"bar": "missed, with an error in a change of 31%, against a bar of 22% and 143% for predicting no change", "least_change_taken_as_resolved": "37%"}, "dielectric constant κ": {"bar": "missed, with an error in a change of 23%, against a bar of 15% and 40% for predicting no change", "least_change_taken_as_resolved": "27%"}, "mean bond length": {"bar": "missed, with an error in a change of 2.7% among films, against a bar of 2% and 22% for predicting no change", "least_change_taken_as_resolved": "4%"}, "mean coordination number": {"bar": "missed, with an error in a change of 13% (15% among films), against a bar of 10% and 69% for predicting no change", "least_change_taken_as_resolved": "17%"}}, "failed": {"refractive index": "an error in a change of 76%, against a bar of 3.5% and 18% for predicting no change"}}, "atoms_in_the_cell": {"C": 76, "H": 8, "Si": 22}, "density_g_per_cm3": 1.979, "youngs_modulus_gpa": 131.319, "mean_coordination": 3.245, "mean_bond_length_angstrom": 1.676, "formation_energy_ev_per_atom": 0.476, "pressure_gpa": -3.484, "bulk_modulus_gpa": 80.584, "shear_modulus_gpa": 53.451, "hse06_gap_between_levels_at_gamma_ev": 0.241, "failures": ["It gave no response to a field. Its gap in r²SCAN is under 0.25 eV, which is too narrow for a finite field."], "structure_from_the_learned_potential": {"cubic_cell_side_angstrom": 10.889, "positions_angstrom": {"C": [[10.372, 10.855, 8.344], [7.168, 5.976, 0.066], [8.785, 3.32, 7.743], [4.156, 0.215, 3.501], [4.455, 6.111, 4.287], [8.685, 7.289, 9.697], [6.25, 8.059, 9.294], [7.228, 6.796, 9.618], [9.398, 6.599, 10.687], [10.094, 3.867, 7.737], [2.709, 9.128, 2.751], [4.845, 5.063, 10.869], [4.874, 4.754, 9.441], [9.979, 3.928, 5.231], [8.172, 2.494, 4.283], [7.225, 5.363, 3.029], [0.026, 0.847, 1.224], [9.986, 3.727, 2.012], [3.357, 7.002, 3.688], [10.884, 3.924, 8.945], [8.715, 3.298, 5.296], [8.45, 5.864, 0.56], [5.673, 4.243, 7.012], [10.313, 3.461, 10.241], [0.781, 6.274, 1.05], [8.861, 10.762, 8.241], [5.277, 8.842, 10.25], [3.594, 4.99, 0.725], [1.345, 4.198, 8.772], [3.327, 4.357, 7.538], [10.654, 4.194, 6.443], [6.943, 9.292, 8.667], [8.635, 2.318, 8.786], [6.983, 5.788, 8.487], [10.587, 10.498, 9.778], [10.746, 3.922, 0.629], [0.996, 4.87, 0.725], [3.65, 4.337, 8.926], [3.812, 5.123, 5.262], [4.855, 10.394, 4.434], [10.259, 9.079, 9.942], [1.814, 8.452, 1.81], [6.621, 0.794, 8.442], [8.994, 8.369, 4.307], [10.845, 1.075, 2.542], [6.113, 0.124, 4.965], [3.365, 8.396, 3.76], [0.124, 8.361, 0.032], [1.148, 4.456, 6.346], [9.346, 2.401, 9.974], [8.015, 0.997, 8.417], [1.108, 9.076, 0.761], [4.803, 5.471, 2.851], [4.271, 9.021, 4.803], [10.678, 7.011, 0.297], [9.162, 8.521, 9.261], [6.017, 5.425, 0.73], [0.475, 0.197, 7.43], [4.272, 4.564, 6.489], [9.99, 6.182, 3.345], [6.081, 10.407, 8.486], [3.625, 5.423, 2.079], [7.207, 10.206, 4.972], [8.316, 9.473, 8.56], [3.007, 10.587, 2.659], [1.716, 7.016, 1.826], [6.01, 5.349, 2.18], [6.547, 3.376, 6.361], [5.281, 9.311, 0.634], [1.911, 4.377, 7.469], [7.993, 3.35, 6.569], [2.424, 4.266, 9.689], [2.702, 6.36, 2.613], [9.63, 7.295, 3.879], [5.935, 4.922, 8.394], [2.339, 4.636, 0.133]], "H": [[10.595, 1.703, 5.342], [5.972, 1.659, 8.531], [7.313, 6.354, 3.503], [7.827, 8.427, 1.01], [3.957, 6.713, 8.107], [3.664, 9.212, 5.703], [7.678, 5.839, 7.653], [7.071, 4.704, 3.881]], "Si": [[4.148, 10.859, 0.944], [9.008, 10.002, 5.078], [1.455, 0.658, 3.567], [9.172, 2.074, 2.753], [0.102, 0.299, 5.571], [4.978, 7.725, 7.779], [6.837, 9.253, 1.742], [4.323, 9.768, 8.844], [5.595, 1.79, 1.115], [2.332, 0.48, 7.513], [7.635, 0.657, 1.499], [8.846, 5.212, 2.188], [6.422, 2.108, 4.832], [9.473, 0.809, 0.036], [7.135, 8.594, 4.05], [10.844, 4.54, 3.621], [2.05, 4.578, 4.762], [2.687, 2.428, 4.347], [1.144, 10.786, 0.052], [4.669, 2.037, 3.262], [5.433, 7.547, 5.303], [3.018, 0.619, 9.802]]}}, "structure_relaxed_by_dft": {"cubic_cell_side_angstrom": 10.889, "positions_angstrom": {"C": [[10.357, 10.882, 8.41], [7.169, 5.977, 0.042], [8.792, 3.286, 7.731], [4.115, 0.243, 3.555], [4.467, 6.109, 4.282], [8.691, 7.3, 9.696], [6.238, 8.062, 9.288], [7.227, 6.81, 9.609], [9.403, 6.599, 10.682], [10.135, 3.785, 7.726], [2.671, 9.13, 2.813], [4.843, 5.085, 10.869], [4.887, 4.735, 9.45], [9.988, 3.921, 5.225], [8.152, 2.524, 4.26], [7.215, 5.414, 3.015], [0.003, 0.841, 1.276], [10.012, 3.748, 2.01], [3.338, 7.007, 3.717], [0.021, 3.815, 8.932], [8.709, 3.321, 5.288], [8.452, 5.839, 0.527], [5.682, 4.247, 7.015], [10.33, 3.411, 10.233], [0.785, 6.268, 1.062], [8.845, 10.789, 8.287], [5.245, 8.79, 10.267], [3.592, 5.024, 0.726], [1.393, 4.033, 8.766], [3.37, 4.227, 7.545], [10.707, 4.094, 6.437], [6.925, 9.315, 8.704], [8.6, 2.331, 8.798], [6.977, 5.815, 8.472], [10.572, 10.512, 9.83], [10.762, 3.921, 0.61], [1.011, 4.86, 0.704], [3.689, 4.25, 8.944], [3.816, 5.101, 5.27], [4.819, 10.422, 4.488], [10.257, 9.082, 9.962], [1.791, 8.451, 1.86], [6.591, 0.806, 8.422], [9.015, 8.471, 4.238], [10.815, 1.069, 2.604], [6.103, 0.158, 4.952], [3.338, 8.406, 3.812], [0.126, 8.358, 0.047], [1.206, 4.269, 6.323], [9.321, 2.389, 9.984], [7.981, 1.014, 8.423], [1.117, 9.07, 0.777], [4.805, 5.486, 2.839], [4.256, 9.032, 4.857], [10.685, 7.0, 0.304], [9.17, 8.535, 9.253], [6.01, 5.445, 0.711], [0.476, 0.174, 7.496], [4.284, 4.545, 6.501], [9.946, 6.224, 3.329], [6.049, 10.414, 8.486], [3.617, 5.433, 2.079], [7.212, 10.256, 4.949], [8.304, 9.494, 8.587], [2.97, 10.592, 2.713], [1.696, 7.019, 1.873], [6.003, 5.371, 2.164], [6.54, 3.369, 6.356], [5.271, 9.248, 0.665], [1.967, 4.157, 7.461], [7.999, 3.348, 6.571], [2.451, 4.154, 9.701], [2.661, 6.347, 2.68], [9.615, 7.37, 3.81], [5.949, 4.917, 8.4], [2.335, 4.622, 0.127]], "H": [[10.647, 1.772, 5.396], [5.936, 1.672, 8.477], [7.328, 6.451, 3.38], [7.853, 8.374, 1.085], [3.932, 6.68, 8.107], [3.654, 9.218, 5.768], [7.639, 5.902, 7.613], [7.06, 4.831, 3.924]], "Si": [[4.168, 10.795, 1.012], [9.048, 10.158, 4.906], [1.475, 0.715, 3.598], [9.161, 2.071, 2.755], [0.144, 0.36, 5.629], [4.952, 7.702, 7.769], [6.842, 9.224, 1.77], [4.298, 9.734, 8.802], [5.555, 1.835, 0.904], [2.388, 0.381, 7.663], [7.558, 0.647, 1.474], [8.834, 5.209, 2.168], [6.394, 2.137, 4.801], [9.437, 0.799, 0.085], [7.117, 8.601, 4.1], [10.827, 4.583, 3.644], [2.069, 4.594, 4.73], [2.672, 2.686, 3.678], [1.14, 10.802, 0.112], [4.764, 1.988, 3.114], [5.431, 7.541, 5.319], [3.071, 0.632, 9.92]]}}, "run_times": ["melt and quenches on learned NEPs in LAMMPS, and an anneal on PET-MAD-S 1.6, 6 runs (102 to 106 atoms): 3,799 to 5,670 s each on 4 vCPUs (AMD EPYC).", "r²SCAN+rVV10 relaxation in VASP, 6 runs (102 to 106 atoms): 407 to 1,480 s each on 16 vCPUs (AMD EPYC, Intel Xeon).", "r²SCAN response to a field in VASP, 2 runs (106 atoms): 1,440 to 3,222 s each on 16 vCPUs (AMD EPYC, Intel Xeon).", "a step, with no result, 2 runs: 7,847 to 11,331 s each on 16 vCPUs (AMD EPYC).", "r²SCAN+rVV10 force constants in VASP, 2 runs (106 atoms): 597 to 1,168 s each on 16 vCPUs (AMD EPYC).", "r²SCAN+rVV10 elastic constants in VASP, 6 runs (102 to 106 atoms): 700 to 1,260 s each on 16 vCPUs (AMD EPYC, Intel Xeon).", "HSE06 levels in VASP, 4 runs (102 to 106 atoms): 98 to 134 s each on 16 vCPUs (AMD EPYC, Intel Xeon).", "r²SCAN optical spectrum in VASP, 4 runs (102 to 106 atoms): 359 to 584 s each on 16 vCPUs (AMD EPYC, Intel Xeon).", "r²SCAN response to a field in VASP, with no result, 2 runs: 80 to 101 s each on 16 vCPUs (AMD EPYC)."]}